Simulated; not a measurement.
{"formula": "La5Si3O13", "space_group": "P6_3/m", "property": "vacancy", "of": {"defect": "Si vacancy", "charge": 0}, "method": {"name": "r²SCAN supercell, relaxed in a fixed cell", "program": "dft", "known_error": "In 25 pure metals the vacancy's energy was 0.3 eV from the measured one on average and up to 1.1 eV off, and five vacancies other than O's in compounds with a gap were 0.2 to 1.1 eV too low; no alloy or metallic compound was checked, and of magnetic compounds only two oxides, whose O vacancies were 0.3 and 0.9 eV too high."}, "notes": ["Only the neutral defect was calculated, though in a crystal with a gap a charged one may cost less.", "The remaining notes are on the crystal's structure and ground state.", "r²SCAN can choose the wrong magnetic order, or give one to a crystal that really has none."], "caution": "Some of these results are doubtful; see the notes after them.", "values": {"formation_energy_with_its_atom_put_in_its_element_eV": null, "element_as": null, "change_of_net_moment_muB": null}, "structure": {"cell": {"a": 9.787, "c": 7.215}, "sites": [["La", "4f", "1/3", "2/3", 0.0085], ["La", "6h", 0.0118, 0.2435, 0.25], ["Si", "6h", 0.4, 0.3676, 0.25], ["O", "2a", 0, 0, 0.25], ["O", "6h", 0.1585, 0.6822, 0.25], ["O", "6h", 0.5298, 0.122, 0.25], ["O", "12i", 0.093, 0.344, 0.5693]], "relaxed_in": "r²SCAN", "starting_structure": "a calculated one from the Materials Project"}, "ground_state": {"method": "r²SCAN", "program": "dft", "energy_above_hull_meV_per_atom": 49, "magnetic_order": "antiferromagnetic"}, "notes_on_the_results": {"notes": ["Another defect let the crystal relax to a form that is 13 meV per atom lower, so the crystal is unstable at 0 K, and these numbers are for the undistorted form.", "Its energy isn't settled. It changes the moments of atoms over 5.2 Å away by up to 0.3 μB, so the supercell has left the crystal's magnetic state. In a supercell of 126 atoms that repeats every 12.2 Å, the calculation gave −3.23 eV for the vacancy, against Si (space group Fd-3m). The cell's net moment changed by 2.00 μB. A lone vacancy's energy in this crystal may be very different, so nothing here counts as a value. A learned potential (PET-OMat) gave DFT its first guess. Nine further starting structures for DFT had a new bond or two between the vacancy's anions, or one anion moved into the empty site. Those gave no clearly lower form.", "The remaining notes are on the crystal's structure and ground state.", "In r²SCAN, a gap as narrow as this crystal's is often half the real one, or less."]}, "run_times": {"this_property": ["The learned potential PET-OMat, relaxations of a supercell with a vacancy (125 atoms, 1 defect position): 3.0 min on 16 vCPUs (AMD EPYC).", "r²SCAN relaxation in a fixed cell, 12 runs (2×2×2 k-mesh, spin-polarised): from 7.5 min (125 atoms, 11 steps) to 24 min (125 atoms, 18 steps) on 16 vCPUs, summing to 3.1 h.", "r²SCAN single point, 2 runs (42 atoms, spin-polarised): 54 s (24 k-points) and 1.9 min (81 k-points) on 4 vCPUs.", "r²SCAN single point, 9 runs (125 atoms, spin-polarised): from 1.8 min (2×2×2 k-mesh) to 6.0 min (3×3×3 k-mesh) on 16 vCPUs, summing to 30 min.", "Together these used 58 vCPU-hours.", "Its runs, timed or not, include those on the perfect crystal, but not any shared ones behind its element's energy."]}}